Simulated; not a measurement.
{"formula": "BaSnO3", "space_group": "P2_1/c", "property": "orbital make-up of the electronic states", "method": {"name": "r²SCAN, with Löwdin's projections of the states", "program": "our DFT code", "known_error": "In our tests on 61 crystals, our DFT code and VASP agreed within 0.05 eV on a centre and 1 point on a share nine times in ten, but another choice of orbitals often changes a share by 10 to 60% of itself, and typically moves a centre by 0.1 eV, or by 0.3 for an early metal's d and 0.7 for a metal's p."}, "notes": ["Our DFT code projects the states on free atoms' orbitals, made orthogonal by Löwdin's method, and our own script averages over energy, so counts and shares are approximate.", "A shell's centre is the mean energy of the middle 80% of its filled states, over all its element's atoms, and its marks are the means around their 10% and 90% points. Its count includes its share of the bonds, so a formally empty shell has one too.", "What a shell has below the lowest energy that is counted, as in the 2s bands of N, O and F, is left out, so its count can be short.", "Energies are from the valence-band top, and states are counted down to −12 eV, or −17 for Ba 5p and Sn 5s. A shell may have gaps between its marks, so its centre is a mean and needn't be a level. Weight in a distant band can pull a mark far out, and the centre too.", "The shares of the highest filled and the lowest empty state are means over any states that are degenerate with them. Those within 0.3 eV can differ, since a flatter band nearby can outweigh that state.", "The empty d shell of Ba is projected on for the shares, and not for the counts.", "The d shell of Ba is wide enough to take in part of the neighbours' states, so its weight in the filled states can be too high.", "These states are calculated without spin–orbit coupling, which would split Ba 5p and Sn 5p.", "The remaining notes are on the crystal's structure and ground state.", "The gap in r²SCAN is typically 20 to 30% too narrow, by our tests."], "caution": "Some of these results are doubtful; see the notes after them.", "values": {"filled_shells": {"Ba 5p": {"electrons_per_atom": 5.9, "centre_eV": -10.33, "lower_mark_eV": -10.9, "upper_mark_eV": -9.0}, "Sn 5s": {"electrons_per_atom": 0.7, "centre_eV": -5.86, "lower_mark_eV": -8.8, "upper_mark_eV": -4.3}, "Sn 5p": {"electrons_per_atom": 0.9, "centre_eV": -3.18, "lower_mark_eV": -4.7, "upper_mark_eV": -1.7}, "O 2p": {"electrons_per_atom": 5.2, "centre_eV": -1.6, "lower_mark_eV": -4.6, "upper_mark_eV": -0.3}}, "shares_within_0.3_eV_of_the_valence_band_top_percent": {"O 2p": 94, "Ba 5d": 2, "the rest": 4}, "shares_within_0.3_eV_of_the_conduction_band_bottom_percent": {"Sn 5s": 30, "O 2p": 23, "Ba 5d": 2, "Sn 5p": 2, "the rest": 43}, "shares_of_the_highest_filled_state_percent": {"O 2p": 95, "Ba 5d": 1, "the rest": 4}, "shares_of_the_lowest_empty_state_percent": {"Sn 5s": 29, "O 2p": 20, "Sn 5p": 1, "Ba 5d": 1, "the rest": 49}}, "structure": {"cell": {"a": 7.076, "b": 5.537, "c": 7.797, "beta": 97.66}, "sites": [["Ba", "4e", 0.1207, 0.2304, 0.1743], ["Sn", "4e", 0.4173, 0.7428, 0.5722], ["O", "4e", 0.1456, 0.6876, 0.0939], ["O", "4e", 0.3254, 0.0788, 0.9463], ["O", "4e", 0.4466, 0.5674, 0.8327]], "relaxed_in": "r²SCAN", "starting_structure": "a calculated one from the Alexandria database"}, "ground_state": {"method": "r²SCAN", "program": "our DFT code", "energy_above_hull_meV_per_atom": 118, "magnetic_order": "none"}, "notes_on_the_results": {"notes": ["The highest energy at which Ba 5p holds most of the states is −9.81 eV, and the next band begins 3.20 eV above that.", "The rest of the states lies in shells that aren't named, such as most elements' outer s, or in no orbital, as between the atoms. At the conduction-band bottom it is so large that the named shells are a poor description. Most metals' empty p shells aren't projected on, so their neighbours' counts and shares take in part of that weight.", "The remaining notes are on the crystal's structure and ground state.", "The crystal lies 118 meV per atom above another structure of this formula, a measured one (COD 1538370) in space group Pm-3m."]}, "run_times": {"this_property": ["Our DFT code, r²SCAN single point with density of states, 2 runs (20 atoms, 80 k-points, 560-point k-mesh for the density of states): 41 to 47 s each on 16 vCPUs (AMD EPYC).", "Of these, the runs added for the analysis of the shells (methods run: r²SCAN) used 13 vCPU-minutes.", "Of these, the runs added for the analysis of the band edges (methods run: r²SCAN) used 11 vCPU-minutes.", "A calculation may also rest on runs that weren't added for it."]}}